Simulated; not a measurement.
{"formula": "Ba8Rh2Pt", "space_group": "C2/m", "property": "Bader charges", "method": {"name": "r²SCAN+rVV10, with Bader's analysis of the density", "program": "our DFT code", "known_error": "In our tests on over 100 crystals, our DFT code's and VASP's mean charges of an element differed by 0.01 e in the median, and by about 0.3 e at most, in perchlorates, where our DFT code's match a calculation with all the electrons."}, "notes": ["Sites are numbered by element in the order of the structure's list, and are given only where an element's atoms differ by 0.05 e or more.", "A Bader charge is not an oxidation state: in a salt it's usually smaller, and in an alloy it also counts how the atoms share the space.", "Our own script averages the atoms' charges, and gives any maximum of the density on a bond between two like atoms of a non-metal or metalloid to those atoms.", "Electrons between the atoms, as in an electride, count as an atom's unless the density has a maximum there.", "The values leave out spin–orbit coupling."], "values": {"mean_charges_e": {"Ba": 0.68, "Rh": -1.8, "Pt": -1.85}, "charges_of_unlike_sites_e": {"Ba1": 0.53, "Ba2": 0.47, "Ba3": 0.86}, "mean_basin_volumes_Å3": {"Ba": 47.5, "Rh": 42.0, "Pt": 45.4}}, "structure": {"cell": {"a": 14.749, "b": 9.037, "c": 7.65, "beta": 90.92}, "sites": [["Ba", "4i", 0.1347, 0, 0.3019], ["Ba", "4i", 0.3832, 0, 0.7002], ["Ba", "8j", 0.1343, 0.2339, 0.8351], ["Rh", "4i", 0.2734, 0, 0.9766], ["Pt", "2a", 0, 0, 0]], "relaxed_in": "r²SCAN+rVV10", "starting_structure": "a calculated one from the Alexandria database"}, "ground_state": {"method": "r²SCAN+rVV10", "program": "our DFT code", "energy_above_hull_meV_per_atom": 40, "magnetic_order": "none"}, "run_times": {"this_property": ["Our DFT code, r²SCAN+rVV10 single point with Bader charges (11 atoms, 192 k-points): 32 s on 16 vCPUs (AMD EPYC)."]}}